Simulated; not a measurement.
{"formula": "LiNbCl6", "space_group": "R-3", "property": "refractive index and optical absorption", "method": {"name": "r²SCAN+rVV10 by independent particles, moved to HSE06's gap, without excitons, local fields, phonons or spin–orbit coupling", "program": "dft", "known_error": "In our tests on 54 crystals with direct gaps over 1.2 eV, it missed the refractive index measured below the gap by 3% on average, while Abbe numbers were about a quarter too high, and absorption near the edge was often only half the measured."}, "notes": ["The onsets share the error of HSE06's gap. We have no test on such crystals, and in our tests on other compounds of early transition metals HSE06 was usually wider than the measured gap, mostly an edge of absorption, by 0.4 to 1.0 eV.", "The remaining notes are on the crystal's structure and ground state.", "The gap of a halide in r²SCAN+rVV10 is typically 25 to 35% too narrow, by our tests."], "structure": {"cell": {"a": 6.137, "c": 16.871}, "sites": [["Li", "3a", 0, 0, 0], ["Nb", "3b", 0, 0, 0.5], ["Cl", "18f", 0, 0.3153, 0.5805]], "relaxed_in": "r²SCAN+rVV10", "starting_structure": "a calculated one from the Alexandria database"}, "values": {"refractive_index_at_long_wavelengths": 2.16, "electronic_permittivity": 4.65, "refractive_index_at_589_nm": 2.32, "refractive_index_at_589_nm_by_polarisation": {"across c": 2.31, "along c": 2.35}, "birefringence_at_long_wavelengths": 0.025, "birefringence_at_589_nm": 0.038, "abbe_number": 7.9, "onset_of_direct_absorption_at_1_per_μm_eV": 3.25, "onset_above_band_gap_eV": 0.12, "onset_of_direct_absorption_at_10_per_μm_eV": 3.34, "direct_absorption_at_589_nm_per_μm": 0, "efficiency_of_an_ideal_solar_cell_0.5_μm_thick_by_direct_absorption_percent": 2.4}, "ground_state": {"method": "r²SCAN+rVV10", "program": "dft", "energy_above_hull_meV_per_atom": 21, "magnetic_order": "none"}, "notes_on_the_results": {"notes": ["Every transition is moved up by 0.77 eV, which makes the least direct gap 3.24 eV, as in HSE06. The band gap in HSE06 is 3.13 eV, and without phonons nothing is absorbed between the two.", "The transition across r²SCAN+rVV10's least direct gap, at Γ, is weak: its Kane energy 2|p|²/m is 0.74 eV, as a mean over polarisations (0.00 across c and 2.2 along c). The first transition at that point whose mean Kane energy is 1 eV or more lies 0.31 eV higher.", "The polarisations' onsets lie close together: their spread, from where one reaches 1 per μm to where all do, is 0.06 eV.", "Up to 10 eV, the mean ε₂, smoothed by 0.1 eV, has peaks of 9.6 at 3.7 eV, 0.70 at 5.7 eV, 3.5 at 6.8 eV and 4.6 at 8.2 eV.", "Sunlight (AM1.5G) offers 1.2 mA/cm² above the band gap of 3.13 eV, of which a film 500 nm thick on a mirror, with no reflection at its front, absorbs 0.9 by direct transitions. With only the radiative loss of a perfect absorber with that gap, a film's efficiency would be 2.4%."]}, "run_times": {"this_property": ["HSE06 single point with band energies (8 atoms, 4×4×4 k-mesh, bands at 3 k-points): 12 s on 16 vCPUs (Intel Xeon).", "r²SCAN+rVV10 single point with independent-particle optics (8 atoms, 98 k-points, 69 bands, k·p interpolation between the k-points): 30 s on 4 vCPUs (Intel Xeon).", "r²SCAN+rVV10 single point with independent-particle optics (8 atoms, 98 k-points, 1 k-point for the optics, 20 empty bands): 37 s on 4 vCPUs (Intel Xeon).", "Together these used 7.7 vCPU-minutes."]}}